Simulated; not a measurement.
{"material": "amorphous As₁₇Se₈₃", "nominal_atomic_percent": {"As": 17.0, "Se": 83.0}, "how_its_cells_were_made": "A learned potential (a NEP) cooled 6 melts of about 100 atoms (starting temperature 1200 K) at 0.7 K/ps, under 0.3 GPa, and another, PET-MAD, annealed them. VASP, in r²SCAN+rVV10 without spin, then relaxed each glass's atoms and volume at 0 K. The melts were cooled under a load, which was chosen to bring six trial glasses near their measured densities. So fast a quench leaves more disorder than a real glass has, and the composition may really crystallise or unmix.", "cells": 5, "density": {"method": "The volume that VASP's r²SCAN+rVV10 gave after the learned potential's quench.", "known_error": "It was about 4% under the measured density in 32 chalcogenide glasses and films.", "g_per_cm3": 4.29}, "thermal_conductivity": {"method": "Calculated by the harmonic theory of Allen and Feldman, in r²SCAN+rVV10 without spin, by our plane-wave PAW DFT code. That relaxed each cell's atoms again at its volume, to 0.003 eV/Å, and found its force constants by perturbation theory, at 300 eV and Γ. They were interpolated to 4×4×4 wavevectors, with the long-ranged forces of the Born charges. Those forces are left out in cell 1, where the filled and empty levels at that k-point, which may be a defect's, lie within 0.5 eV, and the levels there are smeared by 0.05 eV. A mode's diffusivity sums its couplings to the others by the heat flux, and we gave that sum's delta function a Gaussian's standard deviation of 0.33 to 0.37 meV, which is four spacings of the lower half of the modes. The modes have Bose–Einstein statistics, and the structure is frozen at every temperature. Anharmonicity, the long free paths of sound waves, any electrons' heat and a film's interfaces are left out.", "known_error": "It usually reads low, and it failed its check on changes. For about 35 chalcogenide glasses and films at room temperature, it gave a median of about 0.75 of the measured value, and 0.6 to 1.15 for eight in ten. Most bulk selenides read about 0.7, as did Ge₂Sb₂Te₅, the best-measured film, while one laboratory's films and two Te-rich glasses mostly read high. It followed the changes among bulk Ge–Ga–Se glasses, but among like tellurides it did worse than assuming none. Other temperatures are unchecked, and many such glasses soften or crystallise below 600 K.", "numerical_tests": "In tests on about ten chalcogenide cells, another k-point moved the value at 300 K by up to 4%, and the recommended 500 eV by about 1% at most. Leaving out the Born charges' forces lowered it by 2 to 6%. VASP's force constants, with our own sum, gave 7% more in one cell. Twice the atoms moved GeSe₂'s by −1 ± 3%.", "cautions": ["Some of these results are doubtful; see the notes after them."], "at_300_k_w_per_m_k": 0.142, "its_standard_error_over_the_cells": 0.002, "by_cell_at_300_k_w_per_m_k": {"1": 0.139, "2": 0.136, "3": 0.142, "4": 0.146, "5": 0.146}, "thermal_diffusivity_at_300_k_mm2_per_s": 0.109, "by_temperature_w_per_m_k": {"100 K": 0.13, "150 K": 0.137, "200 K": 0.14, "250 K": 0.141, "300 K": 0.142, "400 K": 0.143, "500 K": 0.143, "600 K": 0.144}, "notes_on_the_results": {"cautions": ["In cell 3, some interpolated modes away from Γ are imaginary, and are left out."]}}, "minimum_thermal_conductivity": {"method": "Cahill and Pohl's formula, for comparison, with the speeds of sound from Voigt's averages of VASP's r²SCAN+rVV10 elastic constants. For those a learned potential proposed how the ions follow a strain.", "known_error": "It reads high. For about 35 chalcogenides, the value at 300 K was a median 1.3 times the measured one, and 1.1 to 2.1 for eight in ten. Such cells' Young's moduli average about 14% under the measured ones, so the speeds are probably a little low.", "longitudinal_and_transverse_speeds_km_per_s": [2.02, 1.06], "at_300_k_w_per_m_k": 0.23, "at_high_temperature_w_per_m_k": 0.24}, "thermodynamics": {"method": "Our harmonic sums over the same r²SCAN+rVV10 modes of our DFT code, at constant volume.", "known_error": "They weren't checked against measurements. They leave out anharmonicity, expansion, the glass transition and the configurational entropy.", "heat_capacity_j_per_g_k": {"100 K": 0.229, "150 K": 0.269, "200 K": 0.288, "250 K": 0.298, "300 K": 0.304, "400 K": 0.31, "500 K": 0.313, "600 K": 0.315}, "vibrational_entropy_at_300_k_j_per_k_and_mole_of_atoms": 43.9, "zero_point_energy_mev_per_atom": 24.8}, "vibrations": {"method": "Our sums over the same harmonic r²SCAN+rVV10 modes and Allen–Feldman diffusivities of our DFT code, with the cells pooled. A participation ratio is 1 where all atoms share a mode's energy equally.", "known_error": "They weren't checked against measurements. In four cells of various glasses, VASP's wavenumbers agreed within about 5 cm⁻¹ (root mean square). So small a cell describes the lowest band poorly, and overstates a localised mode's participation ratio.", "columns": ["per cent of the modes", "their mean diffusivity in mm²/s", "per cent of the conductivity at 300 K", "their mean participation ratio at Γ", "per cent of the infrared intensity at Γ, by the Born charges of cells 2, 3, 4 and 5"], "by_wavenumber_per_cm": {"0 to 20": [4.0, 0.391, 15.2, 0.48, 0.4], "20 to 40": [11.1, 0.257, 27.5, 0.5, 1.8], "40 to 60": [12.1, 0.177, 20.5, 0.48, 3.5], "60 to 80": [10.4, 0.13, 12.9, 0.44, 3.7], "80 to 100": [9.5, 0.104, 9.3, 0.4, 5.1], "100 to 120": [8.8, 0.073, 6.0, 0.34, 4.8], "120 to 140": [6.3, 0.036, 2.1, 0.2, 3.5], "140 to 160": [1.8, 0.007, 0.1, 0.08, 1.0], "160 to 180": [0.4, 0.01, 0.0, 0.03, 3.2], "180 to 200": [1.1, 0.005, 0.0, 0.04, 4.4], "200 to 220": [5.7, 0.019, 1.0, 0.13, 22.3], "220 to 240": [8.5, 0.028, 2.0, 0.18, 22.1], "240 to 260": [9.6, 0.022, 1.8, 0.18, 12.7], "260 to 280": [9.5, 0.017, 1.4, 0.14, 9.9], "280 to 300": [1.0, 0.004, 0.0, 0.05, 1.6], "300 to 320": [0.1, 0.0, 0.0, 0.02, 0.0]}}, "dielectric_response": {"method": "Perturbation theory in r²SCAN+rVV10 by our DFT code, on one shifted k-point, with the ions' part from the harmonic modes at Γ. One soft mode can dominate that part in a cell, so these are medians over cells 2, 3, 4 and 5.", "known_error": "These weren't checked against measurements, and defect levels in a quenched cell's gap can inflate them. In 99 chalcogenide cells the electronic constant was a median 6% above that of a method in VASP, and the static one 9%. In cells 2, 3, 4 and 5, the program warned that the k-points may be too few for this response.", "electronic_dielectric_constant": 8.08, "static_dielectric_constant": 11.2, "mean_born_charges_e": {"As": 1.62, "Se": -0.33}}, "notes_on_the_results": {"remarks": ["One melt gave no relaxation. The relaxation stalled."]}, "run_times": ["r²SCAN+rVV10 relaxation, perturbation theory and Allen–Feldman sums in our DFT code (104 atoms): 1,365 s on 16 vCPUs (AMD EPYC).", "r²SCAN+rVV10 relaxation, perturbation theory with a field and Allen–Feldman sums in our DFT code, 4 runs (97 to 103 atoms): 1,169 to 1,409 s each on 16 vCPUs (AMD EPYC)."]}